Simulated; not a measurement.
{"formula": "Pa2N3H", "space_group": "C2/m", "property": "effective masses", "method": {"name": "r²SCAN without spin–orbit coupling or phonons, as the bare bands' conductivity masses, averaged over each edge's carriers at 300 K", "program": "The DFT code and BoltzTraP2 26.3.1"}, "notes": ["A carrier's mass is the harmonic mean over directions.", "The distance to the next band is the least at one k-point, among the states within 0.1 eV of the edge.", "In reality an actinide's 5f bands are much changed by spin–orbit coupling and by correlation, which are left out, so the figures for any edge that is made of them are only a rough guide.", "Coordinates of k are in the reciprocal axes of the conventional cell.", "The remaining notes are on the crystal's structure and ground state.", "Few compounds of Pa have been made, so a missing competing phase is likelier than usual.", "The gap in r²SCAN is typically 20 to 30% too narrow, by our tests."], "caution": "Some of these results are doubtful; see the notes after them.", "structure": {"cell": {"a": 12.637, "b": 3.814, "c": 6.656, "beta": 99.42}, "sites": [["Pa", "4i", 0.1267, 0, 0.3895], ["Pa", "4i", 0.3663, 0, 0.1333], ["N", "4i", 0.0579, 0, 0.6991], ["N", "4i", 0.1845, 0, 0.0771], ["N", "4i", 0.3187, 0, 0.4519], ["H", "4i", 0.4409, 0, 0.8207]], "relaxed_in": "r²SCAN", "starting_structure": "a calculated one from the Alexandria database"}, "values": {"electron_mass_mₑ": 4.9, "electron_masses_by_direction_mₑ": {"along b": 2.5, "at 15° from c": 7.1, "at 15° from the normal to the bc plane": 15}, "electron_density_of_states_mass_mₑ": 8.3, "effective_density_of_conduction_states_at_300_K_per_cm3": 6e+20, "conduction_bottom_at": "near k = (0.75, 0, 0.38)", "distance_to_the_next_conduction_band_eV": 0.17, "hole_mass_mₑ": 1.1, "hole_masses_by_direction_mₑ": {"along b": 0.66, "at 9° from [10−1]": 1.6, "at 26° from [101]": 1.9}, "hole_density_of_states_mass_mₑ": 2.0, "effective_density_of_valence_states_at_300_K_per_cm3": 7e+19, "valence_top_at": "near k = (1, 0.33, 0)", "distance_to_the_next_valence_band_eV": 0.49}, "ground_state": {"method": "r²SCAN", "program": "dft", "energy_above_hull_meV_per_atom": 0, "magnetic_order": "none"}, "notes_on_the_results": {"on_the_method": {"known_error": "We have no test on bands as narrow as its electrons', whose masses depend strongly on the functional, and whose real carriers often hop as small polarons."}}, "run_times": {"this_property": ["r²SCAN single point with band energies, 5 runs (12 atoms, 72 k-points): from 6 s (bands at 112 k-points) to 17 s (bands at 299 k-points) on 16 vCPUs, summing to 57 s.", "r²SCAN single point with band energies (12 atoms, 72 k-points, bands at 1 k-point): 7 s on 4 vCPUs (AMD EPYC).", "BoltzTraP2, band interpolation and Boltzmann transport (12 atoms, 4 bands, 635 irreducible k-points): 9 s on 4 vCPUs (Intel Xeon).", "Together these used 16 vCPU-minutes."]}}